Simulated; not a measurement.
{"formula": "Ti3Ru4Ga", "space_group": "Pmmm", "property": "electric field gradients and quadrupole couplings", "method": {"name": "r²SCAN", "program": "dft", "known_error": "In our tests on 74 crystals, 83 quadrupole couplings of various elements lay typically 10% from the measured ones, and within 25% four times in five, though small ones can be far off."}, "notes": ["The gradients are for atoms at rest. Vzz is the tensor's principal value of largest size. A coupling is the size of eQVzz/h, for the isotope's tabulated quadrupole moment Q (Stone, IAEA, INDC(NDS)-0833, 2021). A site's number counts its element's sites in the structure's order."], "caution": "Some of these results are doubtful; see the notes after them.", "values": {"sites": {"Ti1": {"Vzz_1e21_V_per_m2": 1.16, "asymmetry": 0.42, "isotope": "49Ti", "quadrupole_coupling_size_MHz": 6.94, "highest_NQR_line_MHz": 1.46}, "Ti2": {"Vzz_1e21_V_per_m2": -0.66, "asymmetry": 0.25, "isotope": "49Ti", "quadrupole_coupling_size_MHz": 3.97, "highest_NQR_line_MHz": 0.845}, "Ru1": {"Vzz_1e21_V_per_m2": -2.28, "asymmetry": 0.81, "isotope": "101Ru", "quadrupole_coupling_size_MHz": 25.4, "highest_NQR_line_MHz": 6.92}, "Ru2": {"Vzz_1e21_V_per_m2": -5.15, "asymmetry": 0.09, "isotope": "101Ru", "quadrupole_coupling_size_MHz": 57.3, "highest_NQR_line_MHz": 17.2}, "Ru3": {"Vzz_1e21_V_per_m2": -3.04, "asymmetry": 0.37, "isotope": "101Ru", "quadrupole_coupling_size_MHz": 33.8, "highest_NQR_line_MHz": 9.89}, "Ga": {"Vzz_1e21_V_per_m2": 2.84, "asymmetry": 0.56, "Vzz_axis": "along a", "isotope": "69Ga", "quadrupole_coupling_size_MHz": 11.7, "highest_NQR_line_MHz": 6.16}}}, "structure": {"cell": {"a": 3.068, "b": 4.282, "c": 8.616}, "sites": [["Ti", "1a", 0, 0, 0], ["Ti", "2r", 0, 0.5, 0.2573], ["Ru", "1f", 0.5, 0.5, 0], ["Ru", "1h", 0.5, 0.5, 0.5], ["Ru", "2s", 0.5, 0, 0.248], ["Ga", "1c", 0, 0, 0.5]], "relaxed_in": "r²SCAN", "starting_structure": "a calculated one from the Alexandria database"}, "ground_state": {"method": "r²SCAN", "program": "dft", "energy_above_hull_meV_per_atom": 14, "magnetic_order": "none"}, "notes_on_the_results": {"notes": ["By Löwdin's projections, Ga's p orbital along the axis of Vzz holds 0.74 electrons, and the two across it 0.87 each on average. These counts move charge from anions to cations, so they compare only between sites with like neighbours, and to about 0.03 electron. In our tests an imbalance of under 0.2 electron followed the gradient poorly.", "At Ti1, Ti2, Ru1, Ru2 and Ru3, a coarser mesh of k-points may change the gradient by up to a quarter, or by 0.04 × 10²¹ V/m² where it is small.", "Where the asymmetry is near 1, Vzz's sign and axis say little.", "The remaining notes are on the crystal's structure and ground state.", "The crystal lies 14 meV per atom above another structure of this formula, one built by analogy with a form of Ti₃Co₄Ga, in space group R-3m."]}, "run_times": {"this_property": ["r²SCAN single point with electric field gradients, 2 runs (8 atoms): 13 s (1,632 k-points) and 27 s (3,458 k-points) on 16 vCPUs (AMD EPYC).", "r²SCAN single point (8 atoms, 704 k-points): 27 s on 4 vCPUs (AMD EPYC).", "Together these used 12 vCPU-minutes."]}}